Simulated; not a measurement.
{"formula": "Ba2ZnSbAs", "space_group": "P2_1/m", "property": "spin–orbit splittings at the band edges", "method": {"name": "r²SCAN with spin–orbit coupling", "program": "dft", "known_error": "In our tests on 11 semiconductors with no atom heavier than tellurium, r²SCAN's split-off energies were typically 5% under the measured ones (in Carrier and Wei, arXiv:cond-mat/0403409), while its gaps are usually too narrow, and its spin splittings have had only one test against measurement (Sakano et al., arXiv:1205.3005)."}, "notes": ["The bands, and so the gap, were made self-consistent with spin–orbit coupling, with no atom moved.", "The crystal has an inversion, which with time reversal keeps every level twofold, so no band's spins are split.", "The remaining notes are on the crystal's structure and ground state.", "Without spin–orbit coupling, a narrow gap in r²SCAN+rVV10 of a compound of Sb, Te, Hg or Tl can be too wide as well as too narrow."], "structure": {"cell": {"a": 7.793, "b": 4.619, "c": 10, "beta": 106.35}, "sites": [["Ba", "2e", 0.195, 0.25, 0.3997], ["Ba", "2e", 0.2378, 0.25, 0.965], ["Zn", "2e", 0.5135, 0.25, 0.7354], ["Sb", "2e", 0.6757, 0.25, 0.305], ["As", "2e", 0.8265, 0.25, 0.8266]], "relaxed_in": "r²SCAN+rVV10", "starting_structure": "a calculated one from the Alexandria database"}, "values": {"r²SCAN_gap_without_the_coupling_eV": 0.58, "r²SCAN_gap_with_the_coupling_eV": 0.55, "valence_top_at": "Γ", "conduction_bottom_at": "Γ", "valence_spin_splitting_meV": 0, "valence_spin_splitting_coefficient_α_eV_Å": 0, "conduction_spin_splitting_meV": 0, "conduction_spin_splitting_coefficient_α_eV_Å": 0}, "ground_state": {"method": "r²SCAN+rVV10", "program": "dft", "energy_above_hull_meV_per_atom": 38, "magnetic_order": "none"}, "notes_on_the_results": {"notes": ["Without the coupling, neither edge is a threefold level that lies clear of the other bands, so no split-off energy is given."]}, "run_times": {"this_property": ["r²SCAN single point, 2 runs (10 atoms): 9 s (32 k-points) and 22 s (120 k-points) on 4 vCPUs (AMD EPYC).", "r²SCAN single point with band energies (10 atoms, 72 k-points, bands at 119 k-points): 20 s on 16 vCPUs (AMD EPYC).", "r²SCAN single point with band energies (10 atoms, 72 k-points, bands at 15 k-points): 19 s on 4 vCPUs (AMD EPYC).", "r²SCAN+SOC single point with band energies (10 atoms, 48 k-points, with a search for the band edges over many further k-points): 29 s on 16 vCPUs (AMD EPYC).", "Together these used 16 vCPU-minutes."]}}